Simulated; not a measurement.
{"formula": "LiYCdBr6", "space_group": "P-31c", "property": "orbital make-up of the electronic states", "method": {"name": "r²SCAN+rVV10, with Löwdin's projections of the states", "program": "our DFT code", "known_error": "In our tests on 61 crystals, our DFT code and VASP agreed within 0.05 eV on a centre and 1 point on a share nine times in ten, but another choice of orbitals often changes a share by 10 to 60% of itself, and typically moves a centre by 0.1 eV, or by 0.3 for an early metal's d and 0.7 for a metal's p."}, "notes": ["Our DFT code projects the states on free atoms' orbitals, made orthogonal by Löwdin's method, and our own script averages over energy, so counts and shares are approximate.", "A shell's centre is the mean energy of the middle 80% of its filled states, over all its element's atoms, and its marks are the means around their 10% and 90% points. Its count includes its share of the bonds, so a formally empty shell has one too.", "In our tests against measurement (in arXiv:1505.05245 and arXiv:2007.11150), r²SCAN put the d states of Zn and Cd 1.6 to 3.2 eV too high.", "Energies are from the valence-band top, and states are counted down to −17 eV. A shell may have gaps between its marks, so its centre is a mean and needn't be a level. Weight in a distant band can pull a mark far out, and the centre too.", "The shares of the highest filled and the lowest empty state are means over any states that are degenerate with them. Those within 0.3 eV can differ, since a flatter band nearby can outweigh that state.", "The d shell of Y is wide enough to take in part of the neighbours' states, so its weight in the filled states can be too high.", "These states are calculated without spin–orbit coupling, which would split Br 4p.", "The remaining notes are on the crystal's structure and ground state.", "The gap of a halide in r²SCAN+rVV10 is typically 25 to 35% too narrow, by our tests."], "caution": "Some of these results are doubtful; see the notes after them.", "structure": {"cell": {"a": 6.891, "c": 12.517}, "sites": [["Li", "2b", 0, 0, 0], ["Y", "2c", "1/3", "2/3", 0.25], ["Cd", "2d", "2/3", "1/3", 0.25], ["Br", "12i", -0.0019, 0.3358, 0.1229]], "relaxed_in": "r²SCAN+rVV10", "starting_structure": "a calculated one from the Alexandria database"}, "values": {"filled_shells": {"Y 4d": {"electrons_per_atom": 1.7, "centre_eV": null, "lower_mark_eV": null, "upper_mark_eV": -0.9}, "Cd 4d": {"electrons_per_atom": 10.0, "centre_eV": -7.11, "lower_mark_eV": -7.2, "upper_mark_eV": -7.1}, "Br 4p": {"electrons_per_atom": 5.5, "centre_eV": -1.42, "lower_mark_eV": -2.9, "upper_mark_eV": -0.3}}, "shares_within_0.3_eV_of_the_valence_band_top_percent": {"Br 4p": 98, "Y 4d": 1, "Cd 4d": 1, "the rest": 1}, "shares_within_0.3_eV_of_the_conduction_band_bottom_percent": {"Y 4d": 36, "Br 4p": 13, "the rest": 51}, "shares_of_the_highest_filled_state_percent": {"Br 4p": 99, "the rest": 1}, "shares_of_the_lowest_empty_state_percent": {"Br 4p": 12, "Y 4d": 10, "the rest": 78}}, "ground_state": {"method": "r²SCAN+rVV10", "program": "our DFT code", "energy_above_hull_meV_per_atom": 26, "magnetic_order": "none"}, "notes_on_the_results": {"notes": ["Part of Y 4d lies far down, among the s bands, which pull its lower mark down to −13.4 eV, and can pull its centre too, which comes out at −3.11 eV, so neither is given as a value.", "The rest of the states lies in shells that aren't named, such as most elements' outer s, or in no orbital, as between the atoms. At the conduction-band bottom it is so large that the named shells are a poor description. Most metals' empty p shells aren't projected on, so their neighbours' counts and shares take in part of that weight."]}, "run_times": {"this_property": ["Our DFT code, r²SCAN+rVV10 single point with density of states (18 atoms, 75 k-points, 500-point k-mesh for the density of states): 34 s on 16 vCPUs (Intel Xeon)."]}}